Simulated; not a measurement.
{"formula": "LuUO4", "space_group": "R-3m", "property": "relaxed structure and formation energy", "method": {"name": "r²SCAN+U (U = 1 eV on uranium)", "program": "dft", "known_error": "On oxides and halides of Ce and uranium in our tests, it missed measured formation enthalpies by 0.04 eV per atom on average."}, "notes": ["A learned potential took the relaxation's first steps, and DFT finished it. No distortion of lower symmetry was looked for, except any that an order of spins or orbitals brings, so the crystal may be unstable against one.", "The values with spin–orbit coupling rest on a further run, with no atom moved and the spins started along c. All the others leave it out.", "The hull is built from a list of measured and predicted phases of these elements, in the same method. Most of those were relaxed by a learned potential and then loosely by DFT, which in a few left the potential's cell as it was.", "The energies of the metals with a U, and of O₂, F₂ and Cl₂, each have a shift that is fitted to measured formation enthalpies.", "A label such as O1 counts that element's sites, in the structure's order.", "The moments on uranium are the spins alone, without the orbital moment, which opposes the spin and is usually as large or larger. The real moments on uranium, and their order, may be quite different, or they may vanish.", "Uranium has no stable isotope, so this crystal is radioactive.", "Its gap is called direct or indirect in the zone of the magnetic cell, which is twice as large as the crystal's primitive cell and folds its bands.", "The formation energy isn't corrected for spin–orbit coupling.", "In our tests on UO₂, CeO₂ and CeF₃, the gap in r²SCAN+U was about 1 to 3 eV too narrow (against the measured gaps in Chen and Kaltsoyannis, J. Phys. Chem. C 126, 11426, 2022; Lukens et al., Chemical Science, 2023; and Itoh et al., Journal of Luminescence, 2009).", "With spin–orbit coupling a gap in r²SCAN+U is usually too narrow, so it needn't be nearer the real one than the gap without.", "r²SCAN+U can choose the wrong magnetic order, or give one to a crystal that really has none."], "caution": "Some of these results are doubtful; see the notes after them.", "values": {"formation_energy_eV_per_atom": -3.742, "energy_above_hull_meV_per_atom": 33, "band_gap_eV": 1.38, "gap_is_direct": false, "least_direct_gap_eV": 1.49, "density_g_per_cm3": 10.54, "volume_Å3_per_atom": 12.52, "magnetic_order": "antiferromagnetic", "kind_of_order_is_decided_in_this_method": true, "net_moment_μB_per_formula_unit": 0.0, "band_gap_with_spin_orbit_eV": 1.12, "dimensions_of_bonding": 3, "is_polar": false, "nearest_neighbours_Å": {"U–O": 2.13, "Lu–O": 2.29}, "neighbours": {"Lu": "8 O (2 at 2.29 and 6 at 2.36 Å) [LuO₈ cube]", "U": "8 O (2 at 2.13 and 6 at 2.31 Å) [UO₈ cube]", "O1": "1 Lu at 2.29 Å and 3 U at 2.31 Å", "O2": "1 U at 2.13 Å and 3 Lu at 2.36 Å"}, "shortest_distances_of_other_pairs_Å": {"Lu–U": 3.68, "Lu–Lu": 3.85, "U–U": 3.85}, "lowest_mixture_of_other_formulas": [{"formula": "Lu3U4O14", "space_group": "C2/m", "share_of_atoms": 0.583, "formation_energy_eV_per_atom": -3.727, "structure_is_by_analogy": true}, {"formula": "Lu3U2O10", "space_group": "C2/m", "share_of_atoms": 0.417, "formation_energy_eV_per_atom": -3.71, "structure_is_by_analogy": true}], "energy_above_that_mixture_meV_per_atom": -22}, "structure": {"cell": {"a": 3.846, "c": 17.599}, "sites": [["Lu", "3a", 0, 0, 0], ["U", "3b", 0, 0, 0.5], ["O", "6c", 0, 0, 0.13], ["O", "6c", 0, 0, 0.379]], "relaxed_in": "r²SCAN+U (U = 1 eV on uranium)", "before_relaxation": {"source": "a calculated one from the Alexandria database", "space_group": "R-3m", "cell": {"a": 3.815, "c": 17.807}, "sites": [["Lu", "3a", 0, 0, 0], ["U", "3b", 0, 0, 0.5], ["O", "6c", 0, 0, 0.1285], ["O", "6c", 0, 0, 0.3792]]}}, "notes_on_the_results": {"notes": ["Through its 8 O, Lu shares edges with 6 Lu and 6 U. Through its 8 O, U shares edges with 6 Lu and 6 U.", "The formation energy is relative to hcp Lu (ferromagnetic in r²SCAN, unlike the real metal; the moments lower that metal by about 25 meV per Lu atom), uranium's fitted energy and O₂'s fitted energy.", "The crystal lies 33 meV per atom above another structure of this formula, one from our own calculations in space group I4/mcm. That structure has a formation energy of −3.775 eV per atom and 12.6 Å³ per atom, and is listed with 12 atoms in its primitive cell. On its own mesh of k-points, that structure's gap is 1.9 eV in r²SCAN+U (a full calculation may find another magnetic order, and a gap that differs by about 1 eV).", "The relaxed crystal is itself among the listed phases, one built by analogy with a form of LaUO₄.", "An order of the f orbitals strains the crystal by up to 1.7% and shifts atoms by up to 0.01 Å, which is averaged out in the structure that is given. Before that averaging, U has 8 O (2 at 2.13, 2 at 2.27 and 4 at 2.33 Å).", "Occupations of the f shells' natural orbitals, out of 1 for each spin, with U = 1 eV on uranium: U, majority 0.98, 0.28, 0.19, 0.11 × 2, 0.07 × 2 and minority 0.22, 0.15, 0.11 × 2, 0.07, 0.06, 0.05. These 5f orbitals are found without spin–orbit coupling, which would mix them, so the real states are combinations of them.", "The electrons with a U may settle in several states, and this is the lowest that a search found in this cell. The orbitals with a U have less symmetry than the starting structure, and the atoms were free to follow. An order of f orbitals can distort a crystal far more here than it really does."]}, "run_times": {"relaxation_and_ground_state": ["The learned potential PET-OMat, first guess at the structure, which DFT may not use (6 atoms): 7 s on 4 vCPUs (AMD EPYC).", "r²SCAN+U single point, 16 runs: from 16 s to 4.2 min (both of those: 6 atoms, 196 k-points, spin-polarised) on 4 vCPUs (Intel Xeon), summing to 23 min.", "r²SCAN+U single point, 3 runs (spin-polarised, light settings): from 49 s (12 atoms, 128 k-points) to 50 s (24 atoms, 64 k-points) on 16 vCPUs (Intel Xeon), summing to 2.5 min.", "r²SCAN+U search for the lowest filling of the orbitals, 3 runs (spin-polarised, light settings): from 17 s (6 atoms, 32 k-points) to 78 s (12 atoms, 16 k-points) on 4 vCPUs (Intel Xeon), summing to 2.1 min.", "r²SCAN+U relaxation (6 atoms, 256 k-points, spin-polarised, 8 steps): 5.0 min on 4 vCPUs (Intel Xeon).", "r²SCAN+U relaxation, 5 runs (spin-polarised): from 52 s (6 atoms, 540 k-points, 2 steps) to 4.6 min (12 atoms, 270 k-points, 4 steps) on 16 vCPUs (Intel Xeon), summing to 9.1 min.", "r²SCAN+U single point with band energies, 2 runs (12 atoms, 270 k-points, spin-polarised): 45 s (bands at 14 k-points) and 1.7 min (bands at 198 k-points) on 16 vCPUs (Intel Xeon).", "r²SCAN+U single point with band energies (12 atoms, 48 k-points, bands at 13 k-points, spin-polarised): 54 s on 4 vCPUs (Intel Xeon).", "r²SCAN+U+SOC single point with band energies, 2 runs (12 atoms, 48 k-points): 2.7 min (bands at 13 k-points) and 12 min (with a search for the band edges over many further k-points) on 16 vCPUs (Intel Xeon).", "Together these used 9.7 vCPU-hours."]}}